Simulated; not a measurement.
{"formula": "Te2O5", "space_group": "P2_1", "property": "relaxed structure and formation energy", "method": {"name": "r²SCAN", "program": "our DFT code", "known_error": "On oxides and halides in our tests, it missed measured formation enthalpies by 0.07 eV per atom and volumes by 1% on average. Its competing phases and elements may have used one too. Put on one zero, their energies agreed within 0.13 meV per atom in nine of ten, but about one magnetic run in fifty ended in another state."}, "notes": ["A learned potential took the relaxation's first steps, and DFT finished it. No distortion of lower symmetry was looked for, except any that an order of spins or orbitals brings, so the crystal may be unstable against one.", "The values with spin–orbit coupling rest on a further run, with no atom moved. All the others leave it out. In our tests on six compounds, our DFT code and VASP differed by 0.01 eV per atom on average in the coupling's effect on the formation energy.", "The hull is built from a list of measured and predicted phases of these elements, in the same method. Most of those were relaxed by a learned potential and then loosely by DFT, which in a few left the potential's cell as it was.", "A label such as Te1 counts that element's sites, in the structure's order.", "The formation energy is relative to trigonal Te and O₂ molecules.", "Our list of phases has no other structure of this formula, so none was compared.", "The gap in r²SCAN is typically 20 to 30% too narrow, by our tests."], "values": {"formation_energy_eV_per_atom": -1.001, "energy_above_hull_meV_per_atom": 0, "cohesive_energy_eV_per_atom": 3.68, "band_gap_eV": 2.41, "gap_is_direct": false, "least_direct_gap_eV": 2.58, "density_g_per_cm3": 5.58, "volume_Å3_per_atom": 14.25, "magnetic_order": "none", "formation_energy_with_spin_orbit_eV_per_atom": -0.982, "band_gap_with_spin_orbit_eV": 2.41, "least_direct_gap_with_spin_orbit_eV": 2.57, "dimensions_of_bonding": 3, "is_polar": true, "nearest_neighbours_Å": {"Te–O": 1.86}, "neighbours": {"Te1": "4 O at 1.87 to 2.09 Å", "Te2": "6 O at 1.86 to 1.96 Å [TeO₆ octahedron, angles 83 to 97°]", "O1, O2, O3, O4 and O5": "2 Te at 1.86 to 2.09 Å (123 to 137° apart)"}, "lowest_mixture_of_other_formulas": [{"formula": "Te4O9", "space_group": "R-3", "share_of_atoms": 0.619, "formation_energy_eV_per_atom": -1.032, "structure_is_from": "the Materials Project"}, {"formula": "TeO3", "space_group": "R-3c", "share_of_atoms": 0.381, "formation_energy_eV_per_atom": -0.932, "structure_is_from": "the Materials Project"}], "energy_above_that_mixture_meV_per_atom": -7}, "measured": ["Measured at an unlisted temperature: a = 5.368 Å, b = 4.696 Å, c = 7.955 Å and β = 104.82° (Lindqvist and Moret, Acta Crystallographica B 29, 643, 1973; COD 2107044). The relaxed volume is 2.9% larger. In the measured cell, the relaxed fractional coordinates put every atom within 0.05 Å of its measured place.", "Measured: density 5.69 g/cm³.", "Measured: volume 13.85 Å³/atom (diffraction)."], "structure": {"cell": {"a": 5.411, "b": 4.73, "c": 8.029, "beta": 103.83}, "sites": [["Te", "2a", 0.1378, 0, 0.3785], ["Te", "2a", 0.2562, 0.3866, 0.0106], ["O", "2a", 0.0336, 0.6477, 0.0966], ["O", "2a", 0.1223, 0.3467, 0.4885], ["O", "2a", 0.1676, 0.5798, 0.7932], ["O", "2a", 0.333, 0.2078, 0.2238], ["O", "2a", 0.4692, 0.1464, 0.9085]], "relaxed_in": "r²SCAN", "before_relaxation": {"source": "a measured one from the Crystallography Open Database", "space_group": "P2_1", "cell": {"a": 5.368, "b": 4.696, "c": 7.955, "beta": 104.82}, "sites": [["Te", "2a", 0.1416, 0, 0.3817], ["Te", "2a", 0.2572, 0.387, 0.0124], ["O", "2a", 0.0377, 0.6575, 0.0988], ["O", "2a", 0.1287, 0.3549, 0.4918], ["O", "2a", 0.1635, 0.5909, 0.7948], ["O", "2a", 0.3393, 0.2143, 0.2283], ["O", "2a", 0.4645, 0.1529, 0.9065]]}}, "notes_on_the_results": {"notes": ["Through its 4 O, Te1 shares corners with 4 Te (Te–O–Te 123 to 137°). Through its 6 O, Te2 shares corners with 6 Te (Te–O–Te 123 to 137°).", "The relaxed crystal is itself among the listed phases, one from the Materials Project, and the Materials Project or the COD lists a sample in its space group.", "No moments survive from a start with parallel spins.", "The band gap is indirect, from a point near k = (0.42, 0, 0.08) to the zone-boundary point k = (0, 0, 0.5). The least direct gap lies at Γ. Here k is in the reciprocal axes of the conventional cell."]}, "run_times": {"relaxation_and_ground_state": ["Our DFT code, r²SCAN single point, 3 runs (14 atoms): from 5 s (36 k-points) to 14 s (192 k-points) on 4 vCPUs (AMD EPYC), summing to 32 s.", "Our DFT code, r²SCAN relaxation (14 atoms, 48 k-points, 8 steps): 10 s on 16 vCPUs (Intel Xeon).", "Our DFT code, r²SCAN single point with band energies (14 atoms, 48 k-points, bands at 122 k-points): 9 s on 16 vCPUs (AMD EPYC).", "Our DFT code, r²SCAN single point with band energies (14 atoms, 48 k-points, bands at 32 k-points): 9 s on 4 vCPUs (AMD EPYC).", "Our DFT code, r²SCAN+SOC single point with band energies (14 atoms, 36 k-points, bands at 14 k-points): 9 s on 16 vCPUs (AMD EPYC).", "Together these used 10 vCPU-minutes."]}}